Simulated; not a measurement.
{"formula": "Ba8PdSn2", "space_group": "C2/m", "property": "plasma frequency and Fermi velocity", "method": {"name": "r²SCAN", "program": "The DFT code and BoltzTraP2 26.3.1", "known_error": "In our tests on 28 metals, its plasma frequencies missed the measured ones by 13% in the median and were mostly too high, most of all in the magnets Fe and FeSn, at 1.7 and 2.6 times the measured."}, "notes": ["BoltzTraP2 interpolated the bands from 137 irreducible k-points. The sums over the Fermi surface are at 300 K, without spin–orbit coupling. The plasma frequency is Drude's, unscreened. All electrons are taken to have one mean free path λ, which isn't calculated. Correlations that make electrons heavier are left out.", "These are the figures of the magnetic order that is given, and can change much with that order.", "The remaining notes are on the crystal's structure and ground state.", "r²SCAN can give a metal moments that are too large, or that the real one lacks, and can choose the wrong order."], "caution": "The crystal's structure or ground state is in some doubt; see the notes after the results.", "values": {"plasma_frequency_eV": 1.17, "rms_fermi_velocity_1e5_m_per_s": 1.87, "resistivity_times_mean_free_path_1e-16_ohm_m2": 72.6, "lowest_plasma_frequency_eV": 1.07, "highest_plasma_frequency_eV": 1.31, "resistivity_times_mean_free_path_along_best_axis_1e-16_ohm_m2": 63.1, "resistivity_times_mean_free_path_along_worst_axis_1e-16_ohm_m2": 79.7, "spin_polarisation_of_current_percent": -10}, "structure": {"cell": {"a": 21.775, "b": 5.743, "c": 8.02, "beta": 103.55}, "sites": [["Ba", "4i", 0.0907, 0, 0.4267], ["Ba", "4i", 0.154, 0, 0.9581], ["Ba", "4i", 0.2864, 0, 0.6969], ["Ba", "4i", 0.4681, 0, 0.1946], ["Pd", "2a", 0, 0, 0], ["Sn", "4i", 0.3105, 0, 0.2753]], "relaxed_in": "r²SCAN", "starting_structure": "a calculated one from the Alexandria database"}, "ground_state": {"method": "r²SCAN", "program": "dft", "energy_above_hull_meV_per_atom": 76, "magnetic_order": "ferromagnetic"}, "notes_on_the_results": {"notes": ["The plasma frequency is 1.31 eV normal to the bc plane, 1.11 along c and 1.07 along b, with a root mean square of 1.17.", "The resistivity times λ is 63.1 × 10⁻¹⁶ Ω m² at 7° from a, 77.6 along b and 79.7 at 7° from the normal to the ab plane, with a harmonic mean of 72.6.", "The mean plasma frequency is 0.78 eV for the majority spin and 0.87 eV for the minority spin, which add in squares. In these sums the two spins have 0.37 and 0.29 states per eV and atom, with root-mean-square velocities of 1.68 and 2.09 × 10⁵ m/s. With one relaxation time, the current's spin polarisation is 10%, in favour of the minority spin.", "The remaining notes are on the crystal's structure and ground state.", "In its magnetic order, a distortion shifts atoms by up to 0.02 Å, which is averaged out in the structure that is given."]}, "run_times": {"this_property": ["r²SCAN single point with band energies, 3 runs (11 atoms, 200 k-points, spin-polarised): from 2.9 min (bands at 137 k-points) to 4.4 min (bands at 320 k-points) on 16 vCPUs (Intel Xeon), summing to 11 min.", "BoltzTraP2, band interpolation and Boltzmann transport, 2 runs (11 atoms, 13 bands): 3 s (57 irreducible k-points) and 3 s (137 irreducible k-points) on 4 vCPUs (Intel Xeon).", "Together these used 3.0 vCPU-hours."]}}